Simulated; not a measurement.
{"what": "The passage of one Zr atom through monolayer 1H-MoS₂ with one Mo vacancy.", "series": ["Metals through monolayer 1H-MoS₂ with one Mo vacancy (the metal changes)", "Zr through openings in monolayer 1H-MoS₂ (the opening changes)", "Zr through sheets with one metal vacancy (the sheet changes)"], "method": "Plane-wave PAW DFT in our DFT code, with a smooth cutoff about 450 eV, Gaussian smearing of 0.01 eV, a dipole correction and a search for lower electronic states at each minimum and top. Structures, and every value that names no other method, are from r²SCAN+rVV10 on Γ alone, at its own lattice constant. The values of HSE06+rVV10, rev-vdW-DF2, RPBE are single points at those structures, and not their own minima or saddles. HSE06's rVV10 has our DFT code's own fitted damping. RPBE has no dispersion. Each value under energies includes the change that r²SCAN+rVV10 gave on a Γ-centred 3×3 k-mesh. The periodic cell is neutral, with one guest, and the sheet free-standing, with no substrate, metal film or field. Energies are static, with no zero-point or thermal terms, and with collinear spin and no spin–orbit coupling.", "search": "The learned potential PET-MAD-S 1.6 proposed the structures: it dropped the atom on up to ten spots of each face (or of one, where they're alike) and put it at 16 random places in the sheet, all within 2.4 Å of the defect's middle. The minima and tops given here were then relaxed in r²SCAN+rVV10, with every atom free and the cell fixed, the tops by a climbing elastic band. The atom was also dropped into the widest channel in r²SCAN+rVV10 itself. The path is the lowest over all those hops, which may be joined through copies by symmetry. Hops that looked far lower than the highest weren't climbed. No path was tried on which the atom stays behind in place of one of the sheet's, so a lower route may exist.", "lab_check": "The barriers are unchecked, as we found no measured one for a metal's passage through a known opening. Against related measurements, mostly on supported sheets or bulk crystals, r²SCAN+rVV10 missed two of our marks. Taking a top under the free atom's energy plus 0.3 eV as passable, it gave 4 of 5 reported outcomes (3 of them inferred with DFT's help), but not the only one that was blocked, Au at bilayer silica. For K on graphene it gave a binding 46% (0.46 eV) stronger, and a height just over 7% lower, than those on graphite, against marks of 25% and 7%. It met our marks on 6 bond lengths in graphene's holes (1.2% off on average; 4 are EXAFS fits of N-doped carbon powders) and on adatoms' sites and magnetism (5 of 6 right, but not Co's site).", "known_errors": "The search can miss a lower path or minimum. A second one, with other random starts and twice the effort, moved 5 of 58 random cases' barriers by over 0.1 eV: one down by 0.4 eV (53%), and four up by 8 to 14%. Another learned potential led DFT to a barrier over 0.1 eV lower in 2 of 27 (by 4 to 5%), and to such a deeper minimum in 1 of 28 (by 7% of its binding). Cells about twice as large moved 10 barriers by 0.05 eV on average (1.5% of their mean, but 45% of the smallest), and their binding energies by up to 7%, though the cases that depend most on the k-mesh weren't among them. In 4 cases VASP, on the same structures, differed by up to 0.02 eV in the barrier (at most 8%) and up to 0.13 eV in the binding energy (29% of that one).", "definitions": "A minimum counts if the guest has pulled none of the sheet's atoms from its place and lies within 3.2 Å of the defect's axis, or else only where no other was found. A landing is the lowest such one that an atom dropped from that side relaxed into, which can lie within the sheet, or at which the proposed paths stopped at over 2.1 Å from the middle on that side, if the way from there has the same top. A barrier is the path's top over that landing, so it leaves out the energy to get away again afterwards. The binding energy is the free atom's and the empty sheet's, less that of the deepest minimum that counts, which needn't lie on the path. A height is over the sheet's middle plane, as that lies about the atom. The solid metal is hcp Zr.", "empty_sheet": {"cell": "Mo26S54", "unstrained_lattice_constant_A": 3.172, "faces_are_alike": true, "widest_straight_channel_radius_to_the_nuclei_A": 1.92, "cell_moment_muB": {"r²SCAN+rVV10": 0.0, "HSE06+rVV10": 0.0, "rev-vdW-DF2": 0.0, "RPBE": 0.0}, "highest_filled_and_lowest_empty_level_from_the_upper_vacuum_eV": {"r²SCAN+rVV10": [-5.96, -5.46], "HSE06+rVV10": [-6.27, -5.38]}, "about": "This is the lowest form that was found from starts near the plain cut. One whose atoms have hopped to other sites could be lower.", "largest_move_as_the_opening_relaxed_A": 0.09}, "free_atom_moment_muB": {"r²SCAN+rVV10": 4.0, "HSE06+rVV10": 4.0, "rev-vdW-DF2": 2.0, "RPBE": 2.0}, "outcome": "From above the atom relaxes as far as it does from below, so no barrier was found on the way in. What holds it back is the depth of its minimum. In r²SCAN+rVV10 the opening holds the atom 11.0 eV more tightly than the perfect sheet does, so getting away costs more than passing.", "energies": {"barrier_from_above_eV": {"r²SCAN+rVV10": 0.0}, "binding_energy_eV": {"r²SCAN+rVV10": 13.92, "HSE06+rVV10": 15.06, "rev-vdW-DF2": 13.73, "RPBE": 12.64}, "deepest_minimum_over_the_solid_metal_eV": {"r²SCAN+rVV10": -7.96}, "deepest_minimum_over_an_adatom_on_the_perfect_sheet_eV": {"r²SCAN+rVV10": -10.96, "HSE06+rVV10": -11.93, "rev-vdW-DF2": -10.33, "RPBE": -10.12}}, "agreement": {"binding_energy": "The 4 functionals span 2.42 eV (17% of r²SCAN+rVV10's value), and agree on the sign."}, "landing_from_above": {"height_A": -0.0, "nearest_neighbours_A": {"S": [2.52, 2.52, 2.52, 2.52, 2.53, 2.53], "Mo": [3.23, 3.23, 3.25, 3.25, 3.27, 3.27]}, "guest_hirshfeld_moment_muB": 0.0, "guest_bader_charge_e": 1.93, "largest_move_of_a_sheet_atom_A": 0.09, "cell_moment_muB": {"r²SCAN+rVV10": 0.0, "HSE06+rVV10": 0.0, "rev-vdW-DF2": 0.0, "RPBE": 0.0}, "highest_filled_and_lowest_empty_level_from_the_upper_vacuum_eV": {"r²SCAN+rVV10": [-6.06, -5.79], "HSE06+rVV10": [-6.31, -5.67]}}, "structures": {"about": "Cartesian positions in Å, from r²SCAN+rVV10, of the guest and of 24 of the sheet's atoms about its way.", "cell": [[14.276, 8.242, 0.0], [-14.276, 8.242, 0.0], [0.0, 0.0, 17.0]], "empty": ["Mo 3.17 -0.05 0.00", "S -3.13 1.81 1.54", "S -3.13 1.81 -1.54", "S 1.66 -0.96 1.57", "S 1.66 -0.96 -1.57", "Mo -1.54 2.77 0.00", "S 0.00 1.92 1.57", "S 0.00 1.92 -1.57", "S -1.59 4.62 1.55", "S -1.59 4.62 -1.55", "Mo 1.54 2.77 0.00", "S 3.13 1.81 1.55", "S 3.13 1.81 -1.55", "S 1.59 4.61 1.55", "Mo -1.63 -2.72 0.00", "S 0.00 -3.61 1.55", "S 0.00 -3.61 -1.55", "Mo 1.63 -2.72 0.00", "S -3.20 -3.68 1.55", "S -4.79 -0.93 1.55", "S -4.79 -0.93 -1.55", "Mo -3.17 -0.05 0.00", "S -1.66 -0.96 1.57", "S -1.66 -0.96 -1.57"], "landing_from_above": ["Zr -0.01 0.01 -0.01", "Mo 3.25 -0.04 0.00", "S -3.17 1.83 1.55", "S -3.17 1.83 -1.55", "S 1.70 -0.98 1.56", "S 1.71 -0.99 -1.57", "Mo -1.61 2.81 0.00", "S 0.00 1.97 1.57", "S 0.00 1.97 -1.58", "S -1.60 4.63 1.56", "S -1.60 4.63 -1.56", "Mo 1.59 2.83 0.00", "S 3.16 1.83 1.54", "S 3.17 1.83 -1.54", "S 1.59 4.64 1.56", "Mo -1.66 -2.80 0.00", "S 0.00 -3.65 1.54", "S 0.00 -3.66 -1.54", "Mo 1.66 -2.80 0.00", "S -3.22 -3.70 1.56", "S -4.81 -0.93 1.56", "S -4.81 -0.93 -1.56", "Mo -3.24 -0.01 0.00", "S -1.70 -0.99 1.57", "S -1.71 -0.99 -1.58"]}, "run_times": ["relaxation with r²SCAN+rVV10 in our DFT code (3 atoms): 6 s on 8 vCPUs (AMD EPYC).", "starting structures, relaxed by the learned potential PET-MAD-S 1.6 (80 atoms): 63 s on 4 vCPUs (AMD EPYC).", "r²SCAN+rVV10 relaxations in our DFT code, with searches for lower electronic states, 25 runs (80 to 81 atoms): 99 to 1,126 s each on 16 vCPUs (AMD EPYC).", "a search for resting places and paths, by the learned potential PET-MAD-S 1.6 (81 atoms): 172 s on 8 vCPUs (AMD EPYC).", "single points in our DFT code, with searches for lower electronic states, by r²SCAN+rVV10, rev-vdW-DF2, RPBE, 3 runs (1 to 81 atoms): 116 to 1,699 s each on 16 vCPUs (AMD EPYC).", "HSE06+rVV10 single point in our DFT code, started from r²SCAN+rVV10's, with searches for lower electronic states, 3 runs (1 to 81 atoms): 15 to 50 s each on one H200.", "r²SCAN+rVV10 single points of the free atom in our DFT code, from 2 starts of its spin, with searches for lower electronic states (1 atoms): 251 s on 8 vCPUs (Intel Xeon).", "rev-vdW-DF2 single points of the free atom in our DFT code, from 2 starts of its spin, with searches for lower electronic states (1 atoms): 97 s on 8 vCPUs (AMD EPYC).", "RPBE single points of the free atom in our DFT code, from 2 starts of its spin, with searches for lower electronic states (1 atoms): 145 s on 8 vCPUs (Intel Xeon).", "HSE06+rVV10 single points of the free atom in our DFT code, from 2 starts of its spin, with searches for lower electronic states (1 atoms): 185 s on 8 vCPUs (AMD EPYC).", "r²SCAN+rVV10 relaxation of the solid metal in our DFT code (2 atoms): 18 s on 8 vCPUs (Intel Xeon)."]}